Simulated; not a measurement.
{"formula": "Ca4Rh7Bi6", "space_group": "Im-3m", "property": "plasma frequency and Fermi velocity", "method": {"name": "r²SCAN", "program": "The DFT code and BoltzTraP2 26.3.1", "known_error": "In our tests on 28 metals, its plasma frequencies missed the measured ones by 13% in the median and were mostly too high, most of all in the magnets Fe and FeSn, at 1.7 and 2.6 times the measured."}, "notes": ["BoltzTraP2 interpolated the bands from 165 irreducible k-points. The sums over the Fermi surface are at 300 K, without spin–orbit coupling. The plasma frequency is Drude's, unscreened. All electrons are taken to have one mean free path λ, which isn't calculated. Correlations that make electrons heavier are left out."], "values": {"plasma_frequency_eV": 2.63, "rms_fermi_velocity_1e5_m_per_s": 4.0, "resistivity_times_mean_free_path_1e-16_ohm_m2": 30.2}, "structure": {"cell": {"a": 8.947}, "sites": [["Ca", "8c", 0.25, 0.25, 0.25], ["Rh", "2a", 0, 0, 0], ["Rh", "12d", 0.25, 0, 0.5], ["Bi", "12e", 0.3166, 0, 0]], "relaxed_in": "r²SCAN", "starting_structure": "a calculated one from the Alexandria database"}, "ground_state": {"method": "r²SCAN", "program": "dft", "energy_above_hull_meV_per_atom": 0, "magnetic_order": "none"}, "notes_on_the_results": {"notes": ["On their own k-mesh, these sums have 0.35 states per eV and atom at the Fermi level."]}, "run_times": {"this_property": ["r²SCAN single point with band energies (17 atoms, 5×5×5 k-mesh, bands at 16 k-points): 28 s on 4 vCPUs (AMD EPYC).", "r²SCAN single point with band energies, 6 runs (17 atoms, 5×5×5 k-mesh): from 10 s (bands at 35 k-points) to 41 s (bands at 320 k-points) on 16 vCPUs (AMD EPYC), summing to 2.8 min.", "BoltzTraP2, band interpolation and Boltzmann transport, 4 runs (17 atoms, 7 bands): from 3 s (16 irreducible k-points) to 5 s (165 irreducible k-points) on 4 vCPUs (AMD EPYC), summing to 16 s.", "Together these used 47 vCPU-minutes."]}}